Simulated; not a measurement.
{"formula": "C7H4Cu2N6", "space_group": "P2_12_12_1", "property": "band gap", "method": {"name": "HSE06, without phonons or spin–orbit coupling, but for the values that name the coupling", "program": "dft", "known_error": "In our tests on 80 compounds of Cu or Ag, HSE06 missed the measured gap by 0.35 eV on average, and was usually too narrow."}, "notes": ["Coordinates of k are in the reciprocal axes of the conventional cell."], "caution": "The crystal's structure or ground state is in some doubt; see the notes after the results.", "values": {"band_gap_eV": 3.02, "gap_type": "direct", "valence_top_at": "zone-boundary point k = (0.5, 0, 0)", "conduction_bottom_at": "zone-boundary point k = (0.5, 0, 0)", "least_direct_gap_eV": 3.02, "band_gap_with_spin_orbit_eV": 3.0}, "structure": {"cell": {"a": 4.383, "b": 10.853, "c": 16.941}, "sites": [["Cu", "4a", 0.0308, 0.1314, 0.4648], ["Cu", "4a", 0.0381, 0.6953, 0.6793], ["C", "4a", 0.0493, 0.4829, 0.2854], ["C", "4a", 0.0494, 0.1398, 0.0922], ["C", "4a", 0.0784, 0.6388, 0.8604], ["C", "4a", 0.1473, 0.0816, 0.2203], ["C", "4a", 0.1493, 0.5425, 0.4186], ["C", "4a", 0.1438, 0.0778, 0.882], ["C", "4a", 0.2053, 0.4619, 0.3556], ["N", "4a", 0.0208, 0.2039, 0.7023], ["N", "4a", 0.0626, 0.1787, 0.5742], ["N", "4a", 0.1962, 0.1608, 0.1608], ["N", "4a", 0.2241, 0.2837, 0.6752], ["N", "4a", 0.2318, 1.0014, 0.416], ["N", "4a", 0.2504, 0.2691, 0.5987], ["H", "4a", 0.0771, 0.4236, 0.2343], ["H", "4a", 0.0952, 0.204, 0.0447], ["H", "4a", 0.2393, 0.4686, 0.9754], ["H", "4a", 0.2307, 0.9018, 0.7746]], "relaxed_in": "r²SCAN+rVV10", "starting_structure": "a measured one from the Crystallography Open Database"}, "ground_state": {"method": "r²SCAN+rVV10", "program": "dft", "energy_above_hull_meV_per_atom": 278, "band_gap_eV": 1.78, "magnetic_order": "none"}, "notes_on_the_results": {"notes": ["The conduction bands are as low at the zone-boundary point k = (0, 0.5, 0.5), to within 0.01 eV.", "The gap with spin–orbit coupling is HSE06's, less the 0.02 eV that the coupling takes from the gap in r²SCAN on this structure.", "The remaining notes are on the crystal's structure and ground state.", "Its volume ends 5% smaller than in the measured structure from which it began."]}, "run_times": {"this_property": ["HSE06 single point with band energies (76 atoms, 10 k-points, bands at 10 k-points): 2.0 min on 32 vCPUs (Intel Xeon).", "r²SCAN single point, 2 runs (76 atoms): 19 s (16 k-points) and 45 s (60 k-points) on 16 vCPUs (Intel Xeon).", "r²SCAN single point with band energies, 3 runs (76 atoms, 16 k-points): from 34 s (bands at 46 k-points) to 64 s (bands at 38 k-points) on 16 vCPUs, summing to 2.4 min.", "r²SCAN+SOC single point with band energies (76 atoms, 16 k-points, with a search for the band edges over many further k-points): 9.1 min on 16 vCPUs (Intel Xeon).", "Together these used 4.4 vCPU-hours.", "Of these, the runs added for a study of the band edges with spin–orbit coupling (methods run: r²SCAN, r²SCAN+SOC) used 3.3 vCPU-hours.", "A calculation may also rest on runs that weren't added for it."]}}